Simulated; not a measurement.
{"formula": "CeHfGe2O8", "space_group": "I-4m2", "property": "effective masses", "method": {"name": "r²SCAN without spin–orbit coupling or phonons, as the bare bands' conductivity masses, averaged over each edge's carriers at 300 K", "program": "The DFT code and BoltzTraP2 26.3.1"}, "notes": ["A carrier's mass is the harmonic mean over directions.", "The distance to the next band is the least at one k-point, among the states within 0.1 eV of the edge.", "Values are capped at 50 mₑ. A heavier mass is only rough, and the interpolation's noise can make it far too light.", "Coordinates of k are in the reciprocal axes of the conventional cell.", "The remaining notes are on the crystal's structure and ground state.", "The gap in r²SCAN is typically 20 to 30% too narrow, by our tests.", "With spin–orbit coupling a gap in r²SCAN is usually too narrow, so it needn't be nearer the real one than the gap without."], "caution": "Some of these results are doubtful; see the notes after them.", "structure": {"cell": {"a": 6.88, "c": 6.357}, "sites": [["Ce", "2a", 0, 0, 0], ["Hf", "2c", 0, 0.5, 0.25], ["Ge", "2b", 0, 0, 0.5], ["Ge", "2d", 0, 0.5, 0.75], ["O", "8i", 0.1943, 0, 0.6789], ["O", "8i", 0.3214, 0, 0.0552]], "relaxed_in": "r²SCAN", "starting_structure": "a calculated one from the Alexandria database"}, "values": {"electron_mass_mₑ": "over 50", "electron_masses_by_direction_mₑ": {"in the ab plane": "over 50", "along c": "over 50"}, "electron_density_of_states_mass_mₑ": "over 50", "conduction_bottom_at": "zone-boundary point k = (0.5, 0.5, 0.5)", "distance_to_the_next_conduction_band_eV": 0.0, "hole_mass_mₑ": 1.7, "hole_masses_by_direction_mₑ": {"in the ab plane": 1.2, "along c": 15}, "hole_density_of_states_mass_mₑ": 9.6, "effective_density_of_valence_states_at_300_K_per_cm3": 7.5e+20, "valence_top_at": "zone-boundary point k = (0.5, 0, 0.5)", "distance_to_the_next_valence_band_eV": 0.0}, "ground_state": {"method": "r²SCAN", "program": "dft", "energy_above_hull_meV_per_atom": 59, "magnetic_order": "none"}, "notes_on_the_results": {"notes": ["The conduction band comes within 0.02 eV of its bottom at the zone-boundary point k = (0.5, 0, 0.5) too.", "Electrons, whose edge lies at the zone-boundary point k = (0.5, 0.5, 0.5): 140 mₑ in the ab plane and 100 along c, with a harmonic mean of 120. Their band comes within 0.02 eV of that edge at the zone-boundary point k = (0.5, 0, 0.5), where the gap counts as direct. Their density-of-states mass, with all bands and valleys, is 61 mₑ. At the edge's own wavevector, the next band lies 0.06 eV higher. Among the states within 0.1 eV of the edge, that vertical distance falls to zero.", "The conduction band may be cerium's 4f, which r²SCAN misplaces."], "on_the_method": {"known_error": "We have no test on bands as narrow as its electrons', whose masses depend strongly on the functional, and whose real carriers often hop as small polarons."}}, "run_times": {"this_property": ["r²SCAN single point with band energies, 2 runs (12 atoms, 4×4×4 k-mesh): 11 s (bands at 1 k-point) and 12 s (bands at 40 k-points) on 4 vCPUs (Intel Xeon).", "r²SCAN single point with band energies, 5 runs (12 atoms, 4×4×4 k-mesh): from 10 s (bands at 259 k-points) to 39 s (bands at 320 k-points) on 16 vCPUs (Intel Xeon), summing to 1.8 min.", "BoltzTraP2, band interpolation and Boltzmann transport (12 atoms, 12 bands, 753 irreducible k-points): 30 s on 4 vCPUs (AMD EPYC).", "Together these used 33 vCPU-minutes."]}}